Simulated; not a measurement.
{"formula": "SnS", "space_group": "Pnma", "property": "relaxed structure and ground state", "method": {"name": "optB88-vdW", "program": "VASP 6.6.1", "in_general": "The crystal is relaxed with density functional theory in VASP, a plane-wave PAW code, using optB88-vdW, a nonlocal van der Waals functional, with spin. DFT starts from a learned potential's guess (PET-MAD or PET-OMat) where that lies near the starting structure, and from the starting structure too where the guess goes far. A few collinear magnetic orders are tried wherever a moment survives, and the relaxation keeps the starting symmetry unless such an order lowers it. All this is at 0 K, for perfectly ordered crystals, without zero-point energy, spin–orbit coupling or a Hubbard U. VASP gives the energies, forces and stresses, and our own optimiser moves the atoms and the cell, with the stress corrected for the finite cutoff."}, "structure": {"cell": {"a": 11.405, "b": 4.029, "c": 4.412}, "sites": [["Sn", "4c", 0.1207, 0.25, 0.1291], ["S", "4c", 0.3509, 0.25, 0.0272]], "relaxed_in": "optB88-vdW", "starting_structure": "a measured one from the Crystallography Open Database", "before_relaxation": {"space_group": "Pnma", "cell": {"a": 11.2, "b": 3.987, "c": 4.334}, "sites": [["Sn", "4c", 0.1194, 0.25, 0.1198], ["S", "4c", 0.3508, 0.25, 0.0207]]}}, "values": {"volume_Å3_per_atom": 25.35, "density_g_per_cm3": 4.94, "formation_energy_eV_per_atom": -0.56, "band_gap_eV": 0.96, "least_direct_gap_eV": 1.11, "magnetic_order": "none"}, "measured": ["Measured at an unlisted temperature: a = 11.200 Å, b = 3.987 Å and c = 4.334 Å (Zeitschrift für Kristallographie 148, 295, 1978; COD 8104281). The relaxed volume is 4.8% larger. In the measured cell, the relaxed fractional coordinates put every atom within 0.05 Å of its measured place."], "notes_on_the_results": {"notes": ["Relaxed SnS: space group Pnma, 8 atoms in the primitive cell, 25.35 Å³ per atom, 4.94 g/cm³", "Neighbours: Sn has 3 S (1 at 2.66 and 2 at 2.69 Å) [SnS₃ trigonal pyramid]. S has 3 Sn (1 at 2.66 and 2 at 2.69 Å). The shortest Sn–Sn distance is 3.60 Å.", "The strongest bonds, judged by their lengths, form layers, and the shortest contact between those is Sn–S at 3.43 Å.", "Formation energy: −0.560 eV per atom, from grey Sn (space group Fd-3m) and orthorhombic S₈ (space group Fddd).", "Magnetism: no moments survive from a start with parallel spins.", "Band gap (optB88-vdW): 0.96 eV, indirect, from a point near k = (0, 0, 0.46) to a point near k = (0, 0.35, 0). The least direct gap is 1.11 eV, at a point near k = (0, 0.33, 0). Here k is in the reciprocal axes of the conventional cell."]}, "run_times": {"this_calculation": ["VASP, optB88-vdW single point (8 atoms, 24 k-points, spin-polarised, light settings): 36 s on 16 vCPUs (Intel Xeon).", "The learned potential PET-OMat, finite-difference Hessian to precondition DFT's relaxation, 2 runs (8 atoms): 10 s each on 4 vCPUs (Intel Xeon).", "VASP, optB88-vdW relaxation, 2 runs (8 atoms, 5 steps): 2.2 min (24 k-points) and 4.0 min (100 k-points) on 16 vCPUs (Intel Xeon).", "VASP, optB88-vdW single point with band energies (8 atoms, 50 k-points, bands at 173 k-points): 1.9 min on 16 vCPUs (AMD EPYC).", "Together these used 2.4 vCPU-hours."]}}